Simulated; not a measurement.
{"formula": "Sc6InGa", "space_group": "P4/mmm", "property": "orbital make-up of the electronic states", "method": {"name": "r²SCAN, with Löwdin's projections of the states", "program": "our DFT code", "known_error": "In our tests on 61 crystals, our DFT code and VASP agreed within 0.05 eV on a centre and 1 point on a share nine times in ten, but another choice of orbitals often changes a share by 10 to 60% of itself, and typically moves a centre by 0.1 eV, or by 0.3 for an early metal's d and 0.7 for a metal's p."}, "notes": ["Our DFT code projects the states on free atoms' orbitals, made orthogonal by Löwdin's method, and our own script averages over energy, so counts and shares are approximate.", "A shell's centre is the mean energy of the middle 80% of its filled states, over all its element's atoms, and its marks are the means around their 10% and 90% points. Its count includes its share of the bonds, so a formally empty shell has one too.", "Energies are from the Fermi level, and states are counted down to −17 eV. A shell may have gaps between its marks, so its centre is a mean and needn't be a level. Weight in a distant band can pull a mark far out, and the centre too.", "Densities of states are of both spins, and are converged to about 5%, except beside narrow peaks and in dips. Those at the Fermi level are averaged over about 0.1 eV, so beside a steep edge they take in its tail.", "The rest of the states lies in shells that aren't named, such as most elements' outer s, or in no orbital, as between the atoms. Most metals' empty p shells aren't projected on, so their neighbours' counts and shares take in part of that weight.", "The d shell of Sc is wide enough to take in part of the neighbours' states, so its weight in the filled states and at the Fermi level can be too high.", "These states are calculated without spin–orbit coupling, which would split In 5p.", "The remaining notes are on the crystal's structure and ground state.", "r²SCAN can give a metal moments that are too large, or that the real one lacks, and can choose the wrong order."], "structure": {"cell": {"a": 4.459, "c": 8.911}, "sites": [["Sc", "1a", 0, 0, 0], ["Sc", "1b", 0, 0, 0.5], ["Sc", "4i", 0, 0.5, 0.2574], ["In", "1c", 0.5, 0.5, 0], ["Ga", "1d", 0.5, 0.5, 0.5]], "relaxed_in": "r²SCAN", "starting_structure": "a calculated one from the Alexandria database"}, "values": {"filled_shells": {"Sc 3d": {"electrons_per_atom": 1.8, "centre_eV": -1.09, "lower_mark_eV": -3.3, "upper_mark_eV": -0.2}, "In 5s": {"electrons_per_atom": 1.2, "centre_eV": -5.93, "lower_mark_eV": -6.8, "upper_mark_eV": -3.7}, "In 5p": {"electrons_per_atom": 2.9, "centre_eV": -1.93, "lower_mark_eV": -3.6, "upper_mark_eV": -0.8}, "Ga 4s": {"electrons_per_atom": 1.3, "centre_eV": -6.36, "lower_mark_eV": -7.1, "upper_mark_eV": -4.2}, "Ga 4p": {"electrons_per_atom": 2.9, "centre_eV": -1.89, "lower_mark_eV": -3.4, "upper_mark_eV": -0.8}}, "states_at_the_fermi_level_per_eV_per_atom": 0.63, "mean_states_per_eV_per_atom_in_ranges_from_the_fermi_level": {"−1.5 to 0 eV": 1.0, "−0.3 to 0 eV": 0.9, "0 to 0.3 eV": 0.71, "0 to 1.5 eV": 1.09}, "shares_at_the_fermi_level_percent": {"Sc 3d": 83, "Ga 4p": 3, "In 5p": 3, "the rest": 11}, "states_at_the_fermi_level_per_eV_per_atom_of_its_element": {"Sc 3d": 0.7, "In 5s": 0.004, "In 5p": 0.15, "Ga 4s": 0.003, "Ga 4p": 0.16}}, "ground_state": {"method": "r²SCAN", "program": "our DFT code", "energy_above_hull_meV_per_atom": 39, "magnetic_order": "ferromagnetic"}, "notes_on_the_results": {"notes": ["Within 1.5 eV of the Fermi level the density of states, per eV and atom and averaged over about 0.1 eV, is highest (1.86) at +0.95 eV. It stays above half of that from +0.53 to +1.23 eV. Within 1.5 eV of the Fermi level it is lowest (0.61) at the lower end of that range."]}, "run_times": {"this_property": ["Our DFT code, r²SCAN single point with density of states (8 atoms, 256 k-points, 1,800-point k-mesh for the density of states, spin-polarised): 20 s on 16 vCPUs (AMD EPYC)."]}}